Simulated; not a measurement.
{"formula": "PrRhSi2", "space_group": "Cmcm", "property": "surface energy and work function", "of": {"face": "(0 1 0)", "termination": "Si, with Pr at 1.10 Å beneath it as cut"}, "method": {"name": "r²SCAN on a slab", "program": "our DFT code", "known_error": "In our r²SCAN tests, work functions were 0.2 eV too low on average and up to 0.7 (37 faces of 16 crystals), and five elements' mean surface energies within 21% of measurement; compounds' are untested."}, "notes": ["The surface stress is rough: in our test on one face of a metal, it went from 0.8 to 1.9 N/m with the mesh and the thickness.", "The cut breaks 22.3 Pr–Si (3.26 Å) and 11.1 Si–Si (2.49 Å) bonds per nm², for the two new faces together.", "The slab is bare and stoichiometric. A learned potential (PET-OMat) chose its cut and starting positions, from which r²SCAN relaxed it. A reconstruction may have been missed, and no other thickness was tried.", "The remaining notes are on the crystal's structure and ground state.", "Pr is calculated as trivalent, with its 4f electrons held in the core, so their moment and levels are left out. Its PAW file is pslibrary's, regenerated with an added f projector that was set by agreement with VASP."], "structure": {"cell": {"a": 4.293, "b": 16.811, "c": 4.184}, "sites": [["Pr", "4c", 0, 0.1056, 0.25], ["Rh", "4c", 0, 0.3194, 0.25], ["Si", "4c", 0, 0.4597, 0.25], ["Si", "4c", 0, 0.7507, 0.25]], "relaxed_in": "r²SCAN", "starting_structure": "a calculated one from the Materials Project", "slab": {"atoms": 16, "thickness_A": 16.8, "surface_cell": {"a": 4.18, "b": 4.29, "gamma": 90.0}}}, "values": {"surface_energy_J_per_m2": 1.61, "work_function_eV": 4.51, "tensile_surface_stress_averaged_over_directions_N_per_m": 0.1, "outer_atoms_move_out_from_slab_middle_A": {"Si": -0.15}}, "ground_state": {"method": "r²SCAN", "program": "our DFT code", "energy_above_hull_meV_per_atom": 1, "magnetic_order_without_4f_moments": "none"}, "run_times": {"this_property": ["The learned potential PET-OMat, first guess at the structure, which DFT may not use (8 atoms): 9 s on 4 vCPUs (AMD EPYC).", "The learned potential PET-OMat, screening and relaxations of candidate slabs, 3 runs (at most 112 atoms): from 32 s (1 face) to 3.3 min (13 faces) on 16 vCPUs, summing to 4.7 min.", "Our DFT code, r²SCAN relaxation in a fixed cell, 3 runs (cell with vacuum): from 16 s (16 atoms, 81 k-points, 5 steps) to 34 s (24 atoms, 45 k-points, 6 steps) on 16 vCPUs (AMD EPYC), summing to 79 s.", "Our DFT code, r²SCAN single point, 6 runs: from 13 s (8 atoms, 1,456 k-points) to 34 s (24 atoms, 91 k-points, cell with vacuum) on 16 vCPUs, summing to 2.2 min.", "Together these used 2.2 vCPU-hours.", "These runs were for 3 cuts of its faces together."]}}